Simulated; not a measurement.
{"material": "amorphous SiO₂/largely crystalline HfO₂ with an oxide layer of 75% Zr and 25% Nd", "family": "dipole layers between amorphous silica and largely crystalline hafnia", "design": {"dopant": "Zr", "codopant": "Nd", "share": 25}, "added_cations_1e14_per_cm2": {"Nd": 1.81, "Zr": 5.44}, "method": "Learned potentials made this structure. NEP89 quenched the two films, and PET-MAD relaxed them, and then, with every mass set to 25 u, melted the middle of the stack at 5000 K, held it at 3200 K for 4.5 ps, cooled it to 1400 K in 9 ps and then to 100 K, and relaxed it. r²SCAN in our DFT code at 500 eV (PAW, Γ point, dipole correction) then relaxed it for up to 12 steps, towards 0.12 eV/Å. Atoms tagged 0 stayed where the potentials put them, and those tagged 2 moved as one body. The undoped stacks' and crystalline oxides' values were calculated beforehand in our DFT code, with the same PAW files. A threshold shift is the vacuum step of a blank, which is the same stack with a layer of HfO₂, less this stack's. The learned potential is poor for open 4f shells, so it melted La in place of Nd, and only the DFT relaxation tells the two apart. There Nd is trivalent, with its 4f electrons held in the core, so their levels are left out of the gap.", "check_against_measurements": "This method missed its check: for six elements, differences between mean shifts were 0.32 V off, where 0.25 was allowed and predicting no change gives 0.44. That supports a large change's direction, and not its size. The other quantities are unchecked. No measured shift was compared for Nd. No measured shift was compared for Zr.", "limits": "There is no silicon channel, gate metal or fixed charge, and the layer was put at the interface by hand. The potentials have no explicit long-range electrostatics. PET-MAD's energies favour large dipoles more than r²SCAN's do, so it probably exaggerates differences between layers. The slab's free faces can set its gap. The melt's height is fixed by an assumed volume for each oxide, which the added thickness mostly repeats.", "note": "This is one small glass. Its step scatters from glass to glass by 0.6 to 1.2 V, depending on the layer, so only the mean of many is a prediction. A state's shares are as our DFT code divides it among the atoms, and another division would give other shares.", "caution": "Some of these results are doubtful; see the notes after them.", "zero_of_the_shifts": "The blank only adds HfO₂ to HfO₂, which should shift nothing, yet its vacuum step lies 0.26 ± 0.05 V from that of the stack with no layer, for an unknown cause. So the zero of these shifts is unsure by about that much, and those from the blank were mostly more negative than the measured ones. This layer's mean shift is negative from the blank and positive from the stack with no layer, so the calculation doesn't show which way it moves a threshold.", "threshold_shift_of_all_cells_V": {"mean": -0.208, "standard_error": 0.073, "cells": 128, "mean_from_the_stack_with_no_layer": 0.056}, "r2SCAN": {"vacuum_step_hafnia_less_silica_eV": -0.783, "slab_gap_eV": 3.943, "highest_filled_state_shares": {"O": 0.93, "Si": 0.01, "Hf": 0.04, "Zr": 0.0, "Nd": 0.01}, "lowest_empty_state_shares": {"O": 0.41, "Si": 0.0, "Hf": 0.55, "Zr": 0.03, "Nd": 0.0}, "threshold_shift_V": -0.894, "largest_force_left_eV_per_angstrom": 0.296, "dopants": {"Nd": {"effective_coordination_number": 6.28, "oxygen_bond_angstrom": 2.437, "share_of_its_oxygens_on_Si": 0.6, "share_of_its_oxygens_on_Hf": 0.4}, "Zr": {"effective_coordination_number": 4.87, "oxygen_bond_angstrom": 2.042, "share_of_its_oxygens_on_Si": 0.48, "share_of_its_oxygens_on_Hf": 0.52}}, "Si_O_Si_bridges": 40, "oxygens_on_one_Si": 16, "O_O_bonds": 0}, "structure_from_the_learned_potentials": {"cell_angstrom": [10.5, 10.5, 29.0], "elements": "O O O O Si O O Si Si Si O O Si O O O O Si Si O O O O O Si Si O Si O O O O O Si Si Si O Si Si Si Si O O O O O O Si O O O O O O O O O O Si Si Si O O Si O O Si O O O Si O O O Hf O O Hf O O O Hf O O Hf O Hf Hf O O O O Hf Hf Hf O O O Hf Hf O O O O O O O Hf Hf Hf Hf O O Hf Hf O O O O Hf O O Hf Hf O Hf O Hf O O O Hf O O O O O O Hf O O O O O O Zr Nd Zr O O O O O O O O Zr O Nd O Zr O O Zr Zr O O", "tags": "01001011111001110110111010011010100000000111001001101010000100000110111021211212122221222112111221122222221111111222111112112112121212122222121111111111111111111111111", "positions_angstrom": [[6.782, 2.084, 7.432], [1.013, 9.048, 14.66], [2.41, 1.189, 8.229], [6.141, 0.869, 5.192], [1.096, 6.206, 12.106], [6.708, 7.78, 6.461], [5.248, 8.631, 10.392], [0.056, 2.108, 10.826], [0.084, 5.105, 9.7], [9.341, 8.341, 12.239], [10.072, 3.442, 14.902], [4.824, 8.987, 5.313], [7.979, 6.825, 6.879], [5.444, 6.679, 12.229], [4.551, 6.221, 9.733], [8.883, 8.526, 10.67], [10.348, 5.186, 8.114], [2.393, 0.467, 9.657], [8.448, 7.224, 9.782], [9.706, 1.882, 7.835], [1.32, 1.185, 10.64], [8.26, 7.381, 12.972], [9.31, 5.931, 10.273], [5.014, 4.557, 7.629], [4.62, 3.558, 11.624], [10.426, 5.354, 6.499], [1.465, 5.712, 6.047], [9.938, 3.752, 13.327], [2.068, 9.404, 9.313], [2.702, 5.34, 8.324], [0.048, 3.534, 10.098], [10.083, 3.88, 5.942], [3.736, 9.63, 12.778], [9.359, 0.531, 8.669], [7.016, 2.098, 5.819], [4.957, 0.007, 5.92], [5.346, 5.989, 5.371], [6.513, 0.741, 8.289], [1.21, 9.049, 7.952], [5.143, 7.518, 5.98], [9.977, 2.309, 6.288], [7.002, 6.7, 10.21], [9.594, 9.768, 13.01], [0.384, 4.932, 12.81], [9.336, 6.486, 6.003], [7.905, 10.429, 8.308], [3.756, 0.744, 10.358], [2.366, 6.455, 7.198], [0.948, 1.643, 5.953], [4.192, 7.034, 14.552], [6.306, 1.021, 9.917], [7.331, 5.355, 7.068], [8.762, 9.157, 15.308], [8.602, 1.874, 5.479], [4.164, 3.664, 10.038], [1.222, 7.476, 7.743], [6.362, 3.542, 5.419], [3.753, 7.246, 6.844], [2.174, 0.802, 6.633], [5.499, 7.083, 10.676], [5.979, 4.816, 6.349], [10.334, 9.829, 8.228], [5.356, 10.391, 7.518], [4.13, 4.898, 8.946], [1.809, 9.721, 6.605], [1.313, 5.776, 10.544], [4.428, 2.118, 14.246], [3.577, 0.885, 5.813], [9.329, 1.16, 10.221], [2.386, 6.597, 12.983], [10.097, 9.828, 14.624], [8.545, 7.534, 8.198], [7.689, 5.578, 21.981], [9.572, 1.547, 20.15], [2.437, 6.697, 22.278], [2.464, 6.508, 20.138], [9.461, 6.64, 20.182], [9.439, 1.445, 22.279], [5.027, 4.154, 18.478], [7.687, 8.104, 21.789], [7.616, 3.528, 16.622], [4.187, 4.113, 23.378], [4.179, 2.857, 21.795], [5.938, 8.07, 23.741], [2.437, 1.448, 22.279], [6.349, 8.644, 15.764], [5.939, 6.696, 22.273], [4.187, 9.362, 23.376], [2.44, 5.263, 23.808], [1.834, 4.844, 15.206], [3.751, 1.902, 17.452], [0.684, 8.103, 21.792], [7.828, 7.803, 19.608], [0.707, 2.731, 19.356], [4.762, 7.579, 16.4], [5.941, 5.261, 23.801], [0.686, 2.854, 21.797], [3.941, 10.357, 19.208], [4.046, 1.93, 19.312], [5.938, 1.446, 22.278], [9.438, 2.818, 23.749], [2.435, 8.07, 23.747], [5.938, 0.01, 23.804], [2.439, 0.012, 23.805], [4.187, 0.331, 21.986], [7.687, 2.854, 21.794], [6.023, 7.018, 20.174], [8.016, 7.311, 16.102], [3.431, 5.373, 18.546], [0.479, 10.315, 19.793], [4.66, 8.659, 19.763], [6.161, 4.074, 11.768], [6.528, 9.39, 19.281], [0.687, 9.359, 23.376], [7.688, 9.358, 23.374], [9.438, 0.008, 23.806], [5.29, 0.922, 14.915], [2.129, 1.364, 20.205], [4.025, 7.487, 18.302], [8.967, 2.107, 16.241], [4.857, 2.082, 12.524], [7.688, 0.329, 21.987], [0.274, 4.909, 16.314], [5.962, 4.527, 16.657], [9.437, 8.067, 23.744], [0.734, 7.038, 19.322], [1.227, 8.824, 18.806], [7.689, 4.112, 23.374], [2.443, 3.712, 19.193], [9.437, 5.261, 23.803], [8.79, 7.627, 17.867], [0.688, 4.11, 23.381], [9.111, 9.537, 19.855], [5.937, 2.821, 23.746], [8.059, 0.919, 17.571], [0.688, 0.327, 21.986], [0.69, 5.576, 21.988], [2.436, 2.821, 23.751], [9.44, 6.695, 22.274], [4.179, 8.106, 21.792], [4.014, 5.561, 16.548], [4.187, 5.58, 21.986], [4.932, 3.598, 14.859], [9.557, 6.197, 15.582], [8.414, 4.114, 12.94], [2.821, 8.446, 13.965], [2.318, 0.582, 16.348], [6.898, 10.306, 14.648], [7.984, 1.473, 14.557], [2.886, 1.887, 14.508], [5.973, 1.524, 20.056], [1.321, 5.865, 17.832], [0.269, 7.592, 12.19], [10.275, 3.401, 17.637], [3.456, 9.045, 15.856], [10.398, 0.709, 15.415], [7.079, 5.737, 12.962], [6.73, 5.774, 14.866], [7.51, 2.021, 11.997], [3.508, 4.25, 12.524], [5.049, 10.273, 11.397], [6.465, 6.435, 17.251], [6.708, 10.375, 12.669], [7.69, 0.626, 19.442], [3.486, 5.15, 14.325], [10.148, 2.376, 12.387], [0.694, 1.034, 18.231]]}, "structure_after_r2SCAN": {"cell_angstrom": [10.5, 10.5, 29.0], "elements": "O O O O Si O O Si Si Si O O Si O O O O Si Si O O O O O Si Si O Si O O O O O Si Si Si O Si Si Si Si O O O O O O Si O O O O O O O O O O Si Si Si O O Si O O Si O O O Si O O O Hf O O Hf O O O Hf O O Hf O Hf Hf O O O O Hf Hf Hf O O O Hf Hf O O O O O O O Hf Hf Hf Hf O O Hf Hf O O O O Hf O O Hf Hf O Hf O Hf O O O Hf O O O O O O Hf O O O O O O Zr Nd Zr O O O O O O O O Zr O Nd O Zr O O Zr Zr O O", "tags": "01001011111001110110111010011010100000000111001001101010000100000110111021211212122221222112111221122222221111111222111112112112121212122222121111111111111111111111111", "positions_angstrom": [[6.782, 2.084, 7.432], [1.025, 9.194, 14.519], [2.41, 1.189, 8.229], [6.141, 0.869, 5.192], [1.105, 6.268, 12.006], [6.708, 7.78, 6.461], [5.407, 8.66, 10.369], [0.119, 2.091, 10.778], [0.117, 5.096, 9.682], [9.298, 8.396, 12.174], [10.097, 3.545, 14.727], [4.824, 8.987, 5.313], [7.979, 6.825, 6.879], [5.376, 6.615, 12.152], [4.581, 6.266, 9.64], [8.854, 8.514, 10.604], [10.348, 5.186, 8.114], [2.454, 0.451, 9.651], [8.457, 7.177, 9.77], [9.706, 1.882, 7.835], [1.38, 1.154, 10.65], [8.169, 7.52, 12.96], [9.318, 5.885, 10.261], [5.014, 4.557, 7.629], [4.65, 3.554, 11.569], [10.426, 5.354, 6.499], [1.465, 5.712, 6.047], [9.969, 3.807, 13.15], [2.089, 9.395, 9.301], [2.702, 5.34, 8.324], [0.177, 3.522, 10.053], [10.083, 3.88, 5.942], [3.69, 9.713, 12.514], [9.359, 0.531, 8.669], [7.016, 2.098, 5.819], [4.957, 0.007, 5.92], [5.346, 5.989, 5.371], [6.513, 0.741, 8.289], [1.21, 9.049, 7.952], [5.143, 7.518, 5.98], [9.977, 2.309, 6.288], [7.035, 6.626, 10.277], [9.651, 9.869, 12.787], [0.482, 4.927, 12.651], [9.336, 6.486, 6.003], [7.905, 10.429, 8.308], [3.853, 0.751, 10.256], [2.366, 6.455, 7.198], [0.948, 1.643, 5.953], [4.227, 7.254, 14.312], [6.362, 1.064, 9.908], [7.331, 5.355, 7.068], [8.822, 9.32, 15.086], [8.602, 1.874, 5.479], [4.184, 3.65, 9.989], [1.222, 7.476, 7.743], [6.362, 3.542, 5.419], [3.753, 7.246, 6.844], [2.174, 0.802, 6.633], [5.509, 7.098, 10.627], [5.979, 4.816, 6.349], [10.334, 9.829, 8.228], [5.356, 10.391, 7.518], [4.13, 4.898, 8.946], [1.809, 9.721, 6.605], [1.327, 5.878, 10.44], [4.373, 2.198, 14.174], [3.577, 0.885, 5.813], [9.363, 1.17, 10.204], [2.406, 6.709, 12.825], [10.132, 9.986, 14.387], [8.545, 7.534, 8.198], [7.344, 5.772, 21.396], [9.193, 1.745, 19.572], [2.092, 6.891, 21.692], [2.069, 6.842, 19.604], [9.131, 6.809, 19.641], [9.094, 1.639, 21.694], [4.811, 4.301, 18.243], [7.342, 8.298, 21.204], [7.519, 3.578, 16.552], [3.842, 4.307, 22.792], [3.834, 3.051, 21.209], [5.593, 8.264, 23.155], [2.092, 1.642, 21.694], [6.424, 8.763, 15.492], [5.594, 6.89, 21.687], [3.842, 9.556, 22.79], [2.095, 5.457, 23.222], [1.942, 4.911, 14.975], [3.303, 2.367, 17.022], [0.34, 8.297, 21.206], [7.49, 7.81, 18.919], [0.461, 3.07, 18.976], [4.782, 7.81, 16.112], [5.596, 5.456, 23.216], [0.341, 3.048, 21.211], [3.63, 10.658, 18.518], [3.769, 2.312, 18.821], [5.594, 1.64, 21.692], [9.094, 3.012, 23.164], [2.09, 8.264, 23.162], [5.593, 0.204, 23.219], [2.094, 0.206, 23.22], [3.842, 0.525, 21.4], [7.342, 3.048, 21.208], [5.652, 7.193, 19.624], [8.083, 7.435, 15.632], [3.225, 5.693, 18.235], [0.112, 10.602, 19.192], [4.359, 9.025, 19.264], [6.198, 4.063, 11.686], [6.25, 9.501, 18.635], [0.343, 9.553, 22.791], [7.344, 9.552, 22.789], [9.094, 0.202, 23.221], [5.276, 1.118, 14.968], [1.798, 1.59, 19.613], [3.775, 7.789, 17.886], [9.052, 2.287, 16.088], [4.88, 2.118, 12.476], [7.344, 0.523, 21.402], [0.288, 5.146, 15.919], [5.944, 4.673, 16.533], [9.092, 8.261, 23.158], [0.331, 7.391, 18.655], [0.985, 9.183, 18.223], [7.345, 4.306, 22.789], [2.183, 4.059, 18.88], [9.092, 5.455, 23.218], [9.009, 7.677, 17.37], [0.344, 4.304, 22.795], [8.812, 9.683, 19.21], [5.592, 3.015, 23.16], [7.759, 0.877, 16.91], [0.344, 0.521, 21.401], [0.345, 5.77, 21.402], [2.092, 3.015, 23.166], [9.095, 6.889, 21.689], [3.834, 8.3, 21.206], [4.092, 5.808, 16.314], [3.842, 5.774, 21.401], [4.868, 3.697, 14.757], [9.577, 6.309, 15.004], [8.474, 4.215, 12.735], [2.801, 8.602, 13.756], [2.205, 0.648, 16.158], [6.949, 10.636, 14.781], [8.045, 1.78, 14.324], [2.85, 1.819, 14.286], [5.684, 1.654, 19.489], [1.278, 6.222, 17.323], [0.187, 7.58, 12.162], [10.099, 3.858, 17.347], [3.516, 9.277, 15.563], [10.408, 0.886, 15.119], [7.089, 5.765, 12.789], [6.692, 5.833, 14.709], [7.571, 2.07, 11.986], [3.533, 4.301, 12.408], [5.17, 10.339, 11.358], [6.611, 6.66, 17.123], [6.71, 10.54, 12.747], [7.376, 0.736, 18.846], [3.586, 5.323, 14.131], [10.157, 2.387, 12.31], [0.246, 1.412, 17.651]]}, "notes_on_the_results": {"known_limit": "Where our DFT code holds a lanthanide's 4f shell in the core, it uses pslibrary's PAW files with an added f projector. That projector was set by agreement with VASP, so a repeat in VASP isn't wholly independent. "}, "run_times": ["melt and quench of 2 cells with the learned potential PET-MAD, 64 runs (167 atoms): 2,151 to 5,577 s each on 4 vCPUs (AMD EPYC, Intel Xeon).", "r²SCAN relaxation in our DFT code, 128 runs (167 atoms): 138 to 775 s each on 16 vCPUs (AMD EPYC, Intel Xeon).", "HSE06 single point in our DFT code, 4 runs (167 atoms): 468 to 963 s each on 16 vCPUs (AMD EPYC, Intel Xeon)."]}